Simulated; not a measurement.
{"formula": "Cr2TiS4", "space_group": "C2/m", "property": "surface energy and work function", "of": {"face": "(0 0 1)", "terminations": ["Cr, with S at 0.92 Å beneath it as cut", "S, with Ti at 0.13 Å beneath it as cut"]}, "method": {"name": "r²SCAN on a slab", "program": "dft", "known_error": "In our r²SCAN tests on four faces of Fe and Ni, work functions were 0.25 to 1.0 eV too low, and Fe's mean surface energy matched measurement; other magnets' are untested."}, "notes": ["The slab was started in the crystal's magnetic order, and no other was tried at the face.", "The surface stress is rough: in our test on one face of a metal, it went from 0.8 to 1.9 N/m with the mesh and the thickness.", "The moments are sizes, for each element's outermost atoms, however deep those lie. Each is within a sphere whose radius is about 0.4 of its atom's shortest bond, so a change in that bond at the face changes the value by that alone.", "The cut breaks 13.3 Cr–S (2.46 to 2.53 Å), 4.4 Cr–Ti (3.04 Å) and 4.4 Ti–S (2.47 Å) bonds per nm², for the two new faces together.", "The slab's two sides differ, so its energy and stress are their means, and any pair of numbers is in the order of the terminations.", "The slab is bare and stoichiometric. A learned potential (PET-OMat) chose its cut and starting positions, from which r²SCAN relaxed it, with its middle held. A reconstruction may have been missed, and no other thickness was tried.", "The remaining notes are on the crystal's structure and ground state.", "r²SCAN can give a metal moments that are too large, or that the real one lacks, and can choose the wrong order."], "caution": "The crystal's structure or ground state is in some doubt; see the notes after the results.", "values": {"mean_surface_energy_J_per_m2": 1.0, "work_function_eV": [3.74, 4.87], "mean_tensile_surface_stress_averaged_over_directions_N_per_m": 0.7, "outer_atoms_move_out_from_slab_middle_A": [{"Cr": -0.24}, {"S": 0.06}], "moment_within_spheres_of_topmost_atoms_μB": [{"Cr": 3.27, "Ti": 1.03}, {"Cr": 3.06, "Ti": 0.59}], "their_moment_within_spheres_in_the_crystal_μB": [{"Cr": 2.97, "Ti": 1.08}, {"Cr": 2.97, "Ti": 1.08}]}, "structure": {"cell": {"a": 13.012, "b": 3.469, "c": 6.141, "beta": 117.68}, "sites": [["Cr", "4i", 0.2639, 0, 0.2781], ["Ti", "2a", 0, 0, 0], ["S", "4i", 0.1292, 0, 0.4477], ["S", "4i", 0.3649, 0, 0.0245]], "relaxed_in": "r²SCAN", "starting_structure": "a calculated one from the Materials Project", "slab": {"atoms": 14, "thickness_A": 10.9, "surface_cell": {"a": 3.47, "b": 6.73, "gamma": 75.1}}}, "ground_state": {"method": "r²SCAN", "program": "dft", "energy_above_hull_meV_per_atom": 10, "magnetic_order": "ferromagnetic", "kind_of_order_is_decided_in_this_method": false}, "notes_on_the_results": {"notes": ["The remaining notes are on the crystal's structure and ground state.", "The magnetic order is undecided, since the lowest states are too close to rank with confidence.", "The gap depends on the order: in r²SCAN and on the same k-points, another state, with opposed spins and no net moment, has a gap of 0.24 eV.", "A non-collinear magnetic order, of which none was calculated, is likely to be lower.", "The ground state's bands, in r²SCAN, touch or overlap only slightly, and that functional can close a real gap."]}, "run_times": {"this_property": ["The learned potential PET-OMat, first guess at the structure, which DFT may not use (7 atoms): 11 s on 4 vCPUs (AMD EPYC).", "The learned potential PET-OMat, screening and relaxations of candidate slabs, 3 runs (at most 96 atoms): from 43 s (1 face) to 3.6 min (16 faces) on 16 vCPUs (AMD EPYC), summing to 5.3 min.", "r²SCAN relaxation in a fixed cell, 3 runs (14 atoms, 66 k-points, spin-polarised, cell with vacuum): from 31 s (7 steps) to 63 s (6 steps) on 16 vCPUs (AMD EPYC), summing to 2.3 min.", "r²SCAN single point, 6 runs (spin-polarised): from 25 s to 66 s (both of those: 14 atoms, 144 k-points, cell with vacuum) on 16 vCPUs (AMD EPYC), summing to 4.3 min.", "Together these used 3.2 vCPU-hours.", "These runs were for 3 cuts of its faces together."]}}